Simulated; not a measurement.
{"formula": "SrSc2S3", "space_group": "P-3m1", "property": "orbital make-up of the electronic states", "method": {"name": "r²SCAN, with Löwdin's projections of the states", "program": "our DFT code", "known_error": "In our tests on 61 crystals, our DFT code and VASP agreed within 0.05 eV on a centre and 1 point on a share nine times in ten, but another choice of orbitals often changes a share by 10 to 60% of itself, and typically moves a centre by 0.1 eV, or by 0.3 for an early metal's d and 0.7 for a metal's p."}, "notes": ["Our DFT code projects the states on free atoms' orbitals, made orthogonal by Löwdin's method, and our own script averages over energy, so counts and shares are approximate.", "A shell's centre is the mean energy of the middle 80% of its filled states, over all its element's atoms, and its marks are the means around their 10% and 90% points. Its count includes its share of the bonds, so a formally empty shell has one too.", "Energies are from the Fermi level, and states are counted down to −17 eV. A shell may have gaps between its marks, so its centre is a mean and needn't be a level. Weight in a distant band can pull a mark far out, and the centre too.", "Densities of states are of both spins, and are converged to about 5%, except beside narrow peaks and in dips. Those at the Fermi level are averaged over about 0.1 eV, so beside a steep edge they take in its tail.", "The rest of the states lies in shells that aren't named, such as most elements' outer s, or in no orbital, as between the atoms. Most metals' empty p shells aren't projected on, so their neighbours' counts and shares take in part of that weight.", "The empty d shell of Sr is projected on for the shares, and not for the counts.", "The d shells of Sr and Sc are wide enough to take in part of the neighbours' states, so their weight in the filled states and at the Fermi level can be too high."], "values": {"filled_shells": {"Sc 3d": {"electrons_per_atom": 1.9, "centre_eV": null, "lower_mark_eV": null, "upper_mark_eV": -0.3}, "S 3p": {"electrons_per_atom": 5.0, "centre_eV": -5.08, "lower_mark_eV": -6.5, "upper_mark_eV": -4.0}}, "states_at_the_fermi_level_per_eV_per_atom": 0.37, "mean_states_per_eV_per_atom_in_ranges_from_the_fermi_level": {"−1.5 to 0 eV": 0.22, "−0.3 to 0 eV": 0.31, "0 to 0.3 eV": 0.4, "0 to 1.5 eV": 0.83}, "shares_at_the_fermi_level_percent": {"Sc 3d": 80, "Sr 4d": 9, "S 3p": 5, "the rest": 6}, "states_at_the_fermi_level_per_eV_per_atom_of_its_element": {"Sr 4d": 0.2, "Sc 3d": 0.89, "S 3p": 0.038}}, "structure": {"cell": {"a": 3.847, "c": 9.536}, "sites": [["Sr", "1a", 0, 0, 0], ["Sc", "2d", "1/3", "2/3", 0.3557], ["S", "1b", 0, 0, 0.5], ["S", "2d", "1/3", "2/3", 0.8022]], "relaxed_in": "r²SCAN", "starting_structure": "a calculated one from the Open Quantum Materials Database"}, "ground_state": {"method": "r²SCAN", "program": "our DFT code", "energy_above_hull_meV_per_atom": 67, "magnetic_order": "none"}, "notes_on_the_results": {"notes": ["Part of Sc 3d lies far down, among the s bands, which pull its lower mark down to −9.5 eV, and can pull its centre too, which comes out at −3.42 eV, so neither is given as a value.", "Within 1.5 eV of the Fermi level the density of states, per eV and atom and averaged over about 0.1 eV, is highest (1.94) at the upper end of that range. Within 1.5 eV of the Fermi level it is lowest (0.034) at the lower end of that range."]}, "run_times": {"this_property": ["Our DFT code, r²SCAN single point with density of states, 2 runs (6 atoms, 484 k-points, 2,800-point k-mesh for the density of states): 9 to 10 s each on 16 vCPUs (AMD EPYC).", "Of these, the runs added for the analysis of the shells (methods run: r²SCAN) used 2.7 vCPU-minutes.", "Of these, the runs added for the analysis of the Fermi level (methods run: r²SCAN) used 2.4 vCPU-minutes.", "A calculation may also rest on runs that weren't added for it."]}}